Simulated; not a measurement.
{"formula": "RbNp(PO4)2", "space_group": "P-3", "property": "band gap", "method": {"name": "HSE06, without phonons or spin–orbit coupling", "program": "dft", "known_error": "We have no test on such magnets, and in our tests on four magnetic dioxides of actinides HSE06 missed the measured gap by 0.3 eV on average."}, "notes": ["The least direct gap is taken within one spin.", "HSE06's band edges were sought on its k-mesh, at points where the ground state's bands lie at or near their edges, and where its own levels pointed to a narrower gap. So a place that symmetry doesn't fix is usually taken from those bands, and is only rough.", "Spin–orbit coupling, which is left out, splits a partly filled f shell, and may change this gap markedly.", "Coordinates of k are in the reciprocal axes of the conventional cell.", "The remaining notes are on the crystal's structure and ground state.", "A partly filled 5f shell has several states in r²SCAN, and a calculation can end in one that is up to 0.1 eV per atom above the lowest, with another gap and another ranking of the magnetic orders.", "The ground state's moments on neptunium are the spins alone, without the orbital moments that spin–orbit coupling brings. The real moments on neptunium, and their order, may be quite different, or they may vanish.", "r²SCAN puts the filled 5f levels of neptunium too high and the empty ones too low, so the real gap may be much wider than r²SCAN's, as it was by 1.5 to 2 eV in our tests of three dioxides.", "r²SCAN can choose the wrong magnetic order, or give one to a crystal that really has none."], "caution": "The crystal's structure or ground state is in some doubt; see the notes after the results.", "structure": {"cell": {"a": 5.081, "c": 8.848}, "sites": [["Rb", "1a", 0, 0, 0], ["Np", "1b", 0, 0, 0.5], ["P", "2d", "1/3", "2/3", 0.2837], ["O", "2d", "1/3", "2/3", 0.1165], ["O", "6g", 0.0722, 0.3652, 0.3531]], "relaxed_in": "r²SCAN", "starting_structure": "a calculated one from the Alexandria database"}, "values": {"band_gap_eV": 3.13, "gap_type": "indirect, but nearly direct", "valence_top_at": "near k = (0.25, 0, 0.33)", "conduction_bottom_at": "M", "least_direct_gap_eV": 3.15, "least_direct_gap_at": "L", "band_gap_with_spin_orbit_eV": null}, "ground_state": {"method": "r²SCAN", "program": "dft", "energy_above_hull_meV_per_atom": 24, "band_gap_eV": 1.28, "band_gap_with_spin_orbit_eV": 0.98, "magnetic_order": "ferromagnetic", "kind_of_order_is_decided_in_this_method": false}, "notes_on_the_results": {"notes": ["Both edges belong to the majority spin.", "HSE06 with spin–orbit coupling isn't set up here for magnets. The change that the coupling makes in r²SCAN would leave a gap of 2.83 eV, but what it does to this partly filled shell there needn't hold in HSE06.", "The remaining notes are on the crystal's structure and ground state.", "The magnetic order is undecided, since the lowest states are too close to rank with confidence.", "A run with spin–orbit coupling can settle in several states, so it was started both afresh and from the saved density of a run without the coupling. The start from the density gives the values with the coupling, since it ended 202 meV per Np atom below the fresh start, which had a gap of 0.14 eV. These starts can't rule out a still lower state. Each run that read the density was on the DFT code, and its time includes a repeat of the run that saved it."]}, "run_times": {"this_property": ["HSE06 single point with band energies, 2 runs (12 atoms, 48 k-points, bands at 2 k-points, spin-polarised): 87 s to 1.7 min each on 16 vCPUs (Intel Xeon).", "PBEsol+U single point, 2 runs (12 atoms, 18 k-points, spin-polarised): 8 s each on 4 vCPUs (Intel Xeon).", "PBEsol+U search for the lowest filling of the orbitals (12 atoms, 18 k-points, spin-polarised, light settings): 30 s on 4 vCPUs (Intel Xeon).", "Together these used 53 vCPU-minutes."]}}